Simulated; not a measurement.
{"formula": "Ag5AuGa2", "space_group": "Immm", "property": "orbital make-up of the electronic states", "method": {"name": "r²SCAN, with Löwdin's projections of the states", "program": "our DFT code", "known_error": "In our tests on 61 crystals, our DFT code and VASP agreed within 0.05 eV on a centre and 1 point on a share nine times in ten, but another choice of orbitals often changes a share by 10 to 60% of itself, and typically moves a centre by 0.1 eV, or by 0.3 for an early metal's d and 0.7 for a metal's p."}, "notes": ["Our DFT code projects the states on free atoms' orbitals, made orthogonal by Löwdin's method, and our own script averages over energy, so counts and shares are approximate.", "A shell's centre is the mean energy of the middle 80% of its filled states, over all its element's atoms, and its marks are the means around their 10% and 90% points. Its count includes its share of the bonds, so a formally empty shell has one too.", "Energies are from the Fermi level, and states are counted down to −12 eV, or −17 for Ga 4s and Ga 4p. A shell may have gaps between its marks, so its centre is a mean and needn't be a level. Weight in a distant band can pull a mark far out, and the centre too.", "Densities of states are of both spins, and are converged to about 5%, except beside narrow peaks and in dips. Those at the Fermi level are averaged over about 0.1 eV, so beside a steep edge they take in its tail.", "The rest of the states lies in shells that aren't named, such as most elements' outer s, or in no orbital, as between the atoms. Most metals' empty p shells aren't projected on, so their neighbours' counts and shares take in part of that weight.", "These states are calculated without spin–orbit coupling, which would split Au 5d."], "structure": {"cell": {"a": 2.898, "b": 8.977, "c": 10.465}, "sites": [["Ag", "2a", 0, 0, 0], ["Ag", "8l", 0, 0.2685, 0.3676], ["Au", "2d", 0.5, 0, 0.5], ["Ga", "4i", 0, 0, 0.2628]], "relaxed_in": "r²SCAN", "starting_structure": "a calculated one from the Alexandria database"}, "values": {"filled_shells": {"Ag 4d": {"electrons_per_atom": 9.8, "centre_eV": -5.09, "lower_mark_eV": -6.4, "upper_mark_eV": -3.7}, "Au 5d": {"electrons_per_atom": 9.7, "centre_eV": -4.53, "lower_mark_eV": -6.1, "upper_mark_eV": -3.1}, "Ga 4s": {"electrons_per_atom": 1.4, "centre_eV": -6.44, "lower_mark_eV": -9.4, "upper_mark_eV": -1.3}, "Ga 4p": {"electrons_per_atom": 2.5, "centre_eV": -3.78, "lower_mark_eV": -7.4, "upper_mark_eV": -0.6}}, "states_at_the_fermi_level_per_eV_per_atom": 0.29, "mean_states_per_eV_per_atom_in_ranges_from_the_fermi_level": {"−1.5 to 0 eV": 0.29, "−0.3 to 0 eV": 0.27, "0 to 0.3 eV": 0.27, "0 to 1.5 eV": 0.25}, "shares_at_the_fermi_level_percent": {"Ga 4p": 38, "Ag 4d": 11, "Ga 4s": 10, "Au 5d": 4, "the rest": 36}, "states_at_the_fermi_level_per_eV_per_atom_of_its_element": {"Ag 4d": 0.052, "Au 5d": 0.094, "Ga 4s": 0.12, "Ga 4p": 0.44}}, "ground_state": {"method": "r²SCAN", "program": "our DFT code", "energy_above_hull_meV_per_atom": 79, "magnetic_order": "none"}, "notes_on_the_results": {"notes": ["Within 1.5 eV of the Fermi level the density of states, per eV and atom and averaged over about 0.1 eV, is highest (0.30) at −0.70 eV. Within 1.5 eV of the Fermi level it is lowest (0.24) at +0.65 eV."]}, "run_times": {"this_property": ["Our DFT code, r²SCAN single point with density of states (8 atoms, 13×13×13 k-mesh, 24×24×24 k-mesh for the density of states): 2.1 min on 16 vCPUs (AMD EPYC)."]}}